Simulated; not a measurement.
{"formula": "AuScSe2", "space_group": "R-3m", "property": "orbital make-up of the electronic states", "method": {"name": "r²SCAN+rVV10, with Löwdin's projections of the states", "program": "our DFT code", "known_error": "In our tests on 61 crystals, our DFT code and VASP agreed within 0.05 eV on a centre and 1 point on a share nine times in ten, but another choice of orbitals often changes a share by 10 to 60% of itself, and typically moves a centre by 0.1 eV, or by 0.3 for an early metal's d and 0.7 for a metal's p."}, "notes": ["Our DFT code projects the states on free atoms' orbitals, made orthogonal by Löwdin's method, and our own script averages over energy, so counts and shares are approximate.", "A shell's centre is the mean energy of the middle 80% of its filled states, over all its element's atoms, and its marks are the means around their 10% and 90% points. Its count includes its share of the bonds, so a formally empty shell has one too.", "Energies are from the valence-band top, and states are counted down to −12 eV, or −17 for Sc 3d and Se 4p. A shell may have gaps between its marks, so its centre is a mean and needn't be a level. Weight in a distant band can pull a mark far out, and the centre too.", "The shares of the highest filled and the lowest empty state are means over any states that are degenerate with them. Those within 0.3 eV can differ, since a flatter band nearby can outweigh that state.", "The rest of the states lies in shells that aren't named, such as most elements' outer s, or in no orbital, as between the atoms. Most metals' empty p shells aren't projected on, so their neighbours' counts and shares take in part of that weight.", "The d shell of Sc is wide enough to take in part of the neighbours' states, so its weight in the filled states can be too high.", "These states are calculated without spin–orbit coupling, which would split Au 5d and Se 4p.", "The remaining notes are on the crystal's structure and ground state.", "With spin–orbit coupling a gap in r²SCAN+rVV10 is usually too narrow, so it needn't be nearer the real one than the gap without."], "caution": "The crystal's structure or ground state is in some doubt; see the notes after the results.", "structure": {"cell": {"a": 3.918, "c": 23.101}, "sites": [["Au", "3a", 0, 0, 0], ["Sc", "3b", 0, 0, 0.5], ["Se", "6c", 0, 0, 0.1038]], "relaxed_in": "r²SCAN+rVV10", "starting_structure": "a calculated one from the Alexandria database"}, "values": {"filled_shells": {"Au 5d": {"electrons_per_atom": 9.6, "centre_eV": -2.98, "lower_mark_eV": -4.7, "upper_mark_eV": -1.7}, "Sc 3d": {"electrons_per_atom": 1.6, "centre_eV": null, "lower_mark_eV": null, "upper_mark_eV": -1.4}, "Se 4p": {"electrons_per_atom": 4.7, "centre_eV": -2.97, "lower_mark_eV": -5.2, "upper_mark_eV": -1.3}}, "shares_within_0.3_eV_of_the_valence_band_top_percent": {"Se 4p": 80, "Au 5d": 14, "Sc 3d": 5, "the rest": 2}, "shares_within_0.3_eV_of_the_conduction_band_bottom_percent": {"Sc 3d": 68, "Se 4p": 5, "Au 5d": 2, "the rest": 26}, "shares_of_the_highest_filled_state_percent": {"Se 4p": 85, "Au 5d": 14, "the rest": 1}, "shares_of_the_lowest_empty_state_percent": {"Sc 3d": 56, "Au 5d": 5, "Se 4p": 3, "the rest": 36}}, "ground_state": {"method": "r²SCAN+rVV10", "program": "our DFT code", "energy_above_hull_meV_per_atom": 106, "magnetic_order": "none"}, "notes_on_the_results": {"notes": ["Part of Sc 3d lies far down, among the s bands, which pull its lower mark down to −9.2 eV, and can pull its centre too, which comes out at −2.95 eV, so neither is given as a value.", "The remaining notes are on the crystal's structure and ground state.", "At its size, the gap in r²SCAN+rVV10 is typically 20 to 40% too narrow, by our tests, and can be under half the real one."]}, "run_times": {"this_property": ["Our DFT code, r²SCAN+rVV10 single point with density of states (4 atoms, 9×9×9 k-mesh, 17×17×17 k-mesh for the density of states): 13 s on 16 vCPUs (AMD EPYC)."]}}